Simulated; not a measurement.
{"formula": "Ti6Nb3Au", "space_group": "P2_1/m", "property": "magnetic ground state among collinear orders", "method": {"name": "r²SCAN", "program": "dft", "known_error": "On metals with no moment on V to Ni or in an f shell in our tests, it told rightly whether a magnet has a net moment or is an antiferromagnet in 4 of 7, gave moments to 7 of 18 that have no magnetic order, and made weak magnets' moments several times too large. Its competing phases and elements may have used any of our builds. Put on one zero, their energies agreed within 0.13 meV per atom in nine of ten, but about one magnetic run in fifty ended in another state."}, "notes": ["The moments are spins alone, and a site's is that within a sphere whose radius is about 0.4 of its atom's shortest bond.", "A label such as Ti1 counts that element's sites, in the structure's order.", "The values with spin–orbit coupling rest on a further run, with no atom moved and the spins started along c. All the others leave it out.", "r²SCAN can give a metal moments that are too large, or that the real one lacks, and can choose the wrong order."], "caution": "Some of these results are doubtful; see the notes after them.", "values": {"magnetic_order": "antiferromagnetic", "kind_of_order_is_decided_in_this_method": true, "net_moment_μB_per_formula_unit": 0.0, "site_moments_μB": {"Ti1": [0.8, -0.8], "Ti2": [0.57, -0.57], "Ti3": [0.44, -0.44], "Ti4": [0.71, -0.71], "Ti5": [0.63, -0.63], "Ti6": [0.76, -0.76], "Nb2": [0.06, -0.06]}, "with_spin_orbit": {"sizes_of_spin_moments_μB": {"Ti": {"from": 0.46, "to": 0.79}}}, "without_it_on_the_same_k_points": {"sizes_of_spin_moments_μB": {"Ti": {"from": 0.47, "to": 0.79}}}, "list_of_orders": [{"order": "the ground state's order (spins opposed in all of the Ti1–Ti3 pairs at 2.81 Å, none of the Ti3–Ti4 pairs at 2.85 Å, all of the Ti3–Ti5 pairs at 2.91 Å, all of the Ti2–Ti3 pairs at 2.95 Å and all of the Ti2–Ti6 pairs at 3.10 Å)", "energy_meV_per_magnetic_atom": -9.7}, {"order": "spins opposed in all of the Ti2–Ti6 pairs at 3.10 Å (0.5 to 0.7 μB on only 5/6 of the Ti)", "energy_meV_per_magnetic_atom": -5.7}, {"order": "spins opposed in all of the Ti1–Ti3 pairs at 2.81 Å, none of the Ti3–Ti4 pairs at 2.85 Å, all of the Ti3–Ti5 pairs at 2.91 Å, none of the Ti2–Ti3 pairs at 2.95 Å and all of the Ti2–Ti6 pairs at 3.10 Å (0.2 to 0.6 μB on Ti)", "energy_meV_per_magnetic_atom": -3.6}, {"order": "spins opposed in all of the Ti1–Ti3 pairs at 2.81 Å, none of the Ti3–Ti5 pairs at 2.91 Å, all of the Ti2–Ti3 pairs at 2.95 Å and all of the Ti2–Ti6 pairs at 3.10 Å (0.2 to 0.6 μB on only 5/6 of the Ti)", "energy_meV_per_magnetic_atom": 0}]}, "structure": {"cell": {"a": 7.971, "b": 4.599, "c": 9.901, "beta": 107.02}, "sites": [["Ti", "2e", 0.0476, 0.25, 0.4034], ["Ti", "2e", 0.2468, 0.25, 0.9939], ["Ti", "2e", 0.3472, 0.25, 0.3063], ["Ti", "2e", 0.4403, 0.25, 0.607], ["Ti", "2e", 0.6552, 0.25, 0.2001], ["Ti", "2e", 0.8568, 0.25, 0.8046], ["Nb", "2e", 0.1492, 0.25, 0.7021], ["Nb", "2e", 0.7356, 0.25, 0.5006], ["Nb", "2e", 0.9587, 0.25, 0.1042], ["Au", "2e", 0.5568, 0.25, 0.8958]], "relaxed_in": "r²SCAN", "starting_structure": "a calculated one from the Alexandria database"}, "ground_state": {"method": "r²SCAN", "program": "dft", "energy_above_hull_meV_per_atom": 85}, "notes_on_the_results": {"notes": ["By their coarse meshes of k-points, the list's energies can be several meV off.", "Spins are opposed in all of the Ti1–Ti3 pairs at 2.82 Å and in none of the Ti3–Ti4 pairs at 2.84 Å.", "This is the lowest state found from 48 collinear starts. The list's distances and energies, per Ti, are from rougher runs with fewer k-points, on the structure relaxed from parallel spins. With the two compared states relaxed and with the full k-points, this state lies 10.9 meV per Ti below the state that parallel spins led to. Some spins of a parallel start turned over by themselves, so there is no relaxed parallel state to compare with. The list leaves out further states, from −2.2 up."]}}